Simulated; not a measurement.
{"formula": "C32H24N2O8Rh2", "space_group": "C2/m", "property": "surface energy and band edges", "of": {"face": "(0 0 1)", "termination": "H, with C at 1.00 Å, 2 H at 1.14 Å, 2 C at 1.64 Å, 2 C at 2.92 Å, 2 H at 3.43 Å, C at 3.58 Å, H at 4.66 Å, C at 5.01 Å, C at 5.18 Å, 2 H at 5.31 Å and C2O2 at 5.55 Å beneath it as cut"}, "method": {"name": "r²SCAN+rVV10 on a slab, with HSE06 for the band edges that are marked so", "program": "dft", "known_error": "In our tests on ten faces, ionisation energies were on average 0.4 eV off in HSE06 and 0.8 in r²SCAN, and up to 1.1 and 1.7 too low (MgO), and seven faces' affinities 0.3 and 0.4 eV off on average, and up to 0.9 and 1.2; the surface energy is untested."}, "notes": ["Layers, chains or molecules can stay where the learned potential left them, with forces under the limit, so the outer atoms' moves are unsure.", "The cut isn't flat, but goes round some atoms.", "The cut breaks no bond between nearest neighbours.", "The slab is bare and stoichiometric. A learned potential (PET-OMat) chose its cut and starting positions, from which r²SCAN+rVV10 relaxed it, with its middle held. A reconstruction may have been missed.", "The remaining notes are on the crystal's structure and ground state.", "In our tests on compounds of Rh, Ir, Pd, Pt or Au with oxygen or a halogen, the gap in r²SCAN+rVV10 was typically 30 to 50% narrower than HSE06's, which may itself be too wide."], "caution": "Some of these results are doubtful; see the notes after them.", "values": {"surface_energy_J_per_m2": 0.093, "ionisation_energy_eV": 4.12, "electron_affinity_eV": 2.46, "ionisation_energy_hse06_eV": 5.03, "electron_affinity_hse06_eV": 2.14, "gap_at_face_eV": 1.66, "tensile_surface_stress_averaged_over_directions_N_per_m": 0.0, "outer_atoms_move_out_from_slab_middle_A": {"H": 0.29}}, "structure": {"cell": {"a": 16.871, "b": 9.508, "c": 11.968, "beta": 125.39}, "sites": [["N", "4g", 0, 0.1456, 0], ["H", "4i", 0.0581, 0, 0.2996], ["H", "4i", 0.3211, 0, 0.2232], ["H", "8j", 0.0321, 0.2257, 0.7679], ["H", "8j", 0.1197, 0.275, 0.4251], ["H", "8j", 0.1488, 0.133, 0.1434], ["H", "8j", 0.1607, 0.2741, 0.6597], ["H", "8j", 0.2104, 0.2248, 0.8835], ["Rh", "4g", 0, 0.374, 0], ["C", "4i", 0.0203, 0, 0.754], ["C", "4i", 0.2207, 0, 0.8867], ["C", "4i", 0.3254, 0, 0.9423], ["C", "4i", 0.3378, 0, 0.3256], ["C", "4i", 0.3849, 0, 0.5905], ["C", "4i", 0.4194, 0, 0.7362], ["C", "8j", 0.0825, 0.0727, 0.0795], ["C", "8j", 0.0705, 0.127, 0.7898], ["C", "8j", 0.1286, 0.373, 0.4771], ["C", "8j", 0.1518, 0.3732, 0.6089], ["C", "8j", 0.1704, 0.1269, 0.8561], ["O", "8j", 0.0654, 0.3813, 0.2059], ["O", "8j", 0.134, 0.3811, 0.0379]], "relaxed_in": "r²SCAN+rVV10", "starting_structure": "a measured one from the Crystallography Open Database", "slab": {"atoms": 204, "thickness_A": 29.3, "surface_cell": {"a": 9.51, "b": 9.68, "gamma": 119.4}}}, "ground_state": {"method": "r²SCAN+rVV10", "program": "dft", "energy_above_hull_meV_per_atom": 210, "magnetic_order": "none"}, "notes_on_the_results": {"notes": ["Relaxing moves H atoms by up to 1.1 Å, so the values are of a face that has rearranged, and may no longer end as it was cut.", "The remaining notes are on the crystal's structure and ground state.", "Its volume ends 6% smaller than in the measured structure from which it began. The calculation leaves out thermal and zero-point expansion."]}, "run_times": {"this_property": ["The learned potential PET-OMat, first guess at the structure, which DFT may not use (68 atoms): 22 s on 4 vCPUs (AMD EPYC).", "The learned potential PET-OMat, screening and relaxations of candidate slabs, 6 runs: from 8 s (at most 128 atoms) to 17 min (at most 200 atoms, 6 faces) on 16 vCPUs (AMD EPYC), summing to 31 min.", "r²SCAN+rVV10 relaxation in a fixed cell, 5 runs (4 k-points, cell with vacuum): from 50 s (136 atoms, 7 steps) to 6.0 min (204 atoms, 9 steps) on 16 vCPUs (Intel Xeon), summing to 16 min.", "r²SCAN+rVV10 single point, 11 runs: from 10 s (68 atoms, 24 k-points) to 66 s (204 atoms, 6 k-points, cell with vacuum) on 16 vCPUs, summing to 6.1 min.", "r²SCAN+rVV10 single point with band energies, 3 runs: from 10 s (68 atoms, 16 k-points, bands at 1 k-point) to 5.4 min (204 atoms, 6 k-points, bands at 14 k-points, cell with vacuum) on 16 vCPUs, summing to 7.3 min.", "HSE06 single point with band energies (68 atoms, 16 k-points, bands at 3 k-points): 90 s on 32 vCPUs (Intel Xeon).", "HSE06 single point (136 atoms, 4 k-points, cell with vacuum): 1.8 min on 16 vCPUs (AMD EPYC).", "Together these used 17 vCPU-hours.", "These runs were for 3 cuts of its faces together."]}}